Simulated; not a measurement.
{"formula": "TiRhIrZn", "space_group": "F-43m", "property": "relaxed structure and formation energy", "method": {"name": "r²SCAN", "program": "our DFT code", "known_error": "On alloys and other crystals with few anions or none in our tests, it missed measured formation enthalpies by 0.05 eV per atom and volumes by 1.5% on average. Its competing phases and elements may have used one too. Put on one zero, their energies agreed within 0.13 meV per atom in nine of ten, but about one magnetic run in fifty ended in another state."}, "notes": ["A learned potential took the relaxation's first steps, and DFT finished it. No distortion of lower symmetry was looked for, except any that an order of spins or orbitals brings, so the crystal may be unstable against one.", "The values with spin–orbit coupling rest on a further run, with no atom moved. All the others leave it out. In our tests on six compounds, our DFT code and VASP differed by 0.01 eV per atom on average in the coupling's effect on the formation energy.", "The hull is built from a list of measured and predicted phases of these elements, in the same method. Most of those were relaxed by a learned potential and then loosely by DFT, which in a few left the potential's cell as it was.", "In our tests the cohesive energies of 22 transition metals missed by 0.4 eV per atom on average, and a compound carries its elements' errors in proportion.", "The states at the Fermi level are averaged over about 0.1 eV.", "The formation energy is relative to ω-Ti (lower in r²SCAN than its usual form), fcc Rh, fcc Ir and hcp Zn.", "Our list of phases has no other structure of this formula, so none was compared."], "structure": {"cell": {"a": 6.064}, "sites": [["Ti", "4a", 0, 0, 0], ["Rh", "4c", 0.25, 0.25, 0.25], ["Ir", "4d", 0.75, 0.75, 0.75], ["Zn", "4b", 0.5, 0.5, 0.5]], "relaxed_in": "r²SCAN", "before_relaxation": {"source": "a calculated one from the Open Quantum Materials Database", "space_group": "F-43m", "cell": {"a": 6.106}, "sites": [["Ti", "4a", 0, 0, 0], ["Rh", "4c", 0.25, 0.25, 0.25], ["Ir", "4d", 0.75, 0.75, 0.75], ["Zn", "4b", 0.5, 0.5, 0.5]]}}, "values": {"formation_energy_eV_per_atom": -0.834, "energy_above_hull_meV_per_atom": 0, "cohesive_energy_eV_per_atom": 5.51, "band_gap_eV": 0.0, "states_at_fermi_level_per_eV_per_atom": 0.09, "unenhanced_sommerfeld_coefficient_mJ_per_K2_per_mol_of_atoms": 0.22, "density_g_per_cm3": 12.16, "volume_Å3_per_atom": 13.94, "magnetic_order": "none", "formation_energy_with_spin_orbit_eV_per_atom": -0.824, "band_gap_with_spin_orbit_eV": 0.0, "states_at_fermi_level_with_spin_orbit_per_eV_per_atom": 0.1, "dimensions_of_bonding": 3, "is_polar": false, "nearest_neighbours_Å": {"Rh–Zn": 2.63, "Ti–Ir": 2.63, "Ti–Rh": 2.63}, "neighbours": {"Ti": "4 Rh at 2.63 Å, 4 Ir at 2.63 Å and 6 Zn at 3.03 Å", "Rh": "4 Ti at 2.63 Å, 4 Zn at 2.63 Å and 6 Ir at 3.03 Å", "Ir": "4 Ti at 2.63 Å, 4 Zn at 2.63 Å and 6 Rh at 3.03 Å", "Zn": "4 Rh at 2.63 Å, 4 Ir at 2.63 Å and 6 Ti at 3.03 Å"}, "lowest_mixture_of_other_formulas": [{"formula": "TiIr2Zn", "space_group": "Fm-3m", "share_of_atoms": 0.5, "formation_energy_eV_per_atom": -0.801, "structure_is_from": "the Materials Project"}, {"formula": "TiRh2Zn", "space_group": "Fm-3m", "share_of_atoms": 0.5, "formation_energy_eV_per_atom": -0.856, "structure_is_from": "the Materials Project"}], "energy_above_that_mixture_meV_per_atom": -6}, "notes_on_the_results": {"notes": ["The relaxed crystal is itself among the listed phases, one from Alexandria.", "No lower state came from starting with parallel spins.", "It has no gap, as the valence and conduction bands overlap, by at least 0.66 eV.", "With spin–orbit coupling it has no gap, as the valence and conduction bands overlap by at least 0.56 eV. Without it there is none, as they overlap by at least 0.66 eV. The two overlaps come from different k-points, so a change in them needn't all be the coupling's."]}, "run_times": {"relaxation_and_ground_state": ["The learned potential PET-MAD, first guess at the structure, which DFT may not use (4 atoms): 12 s on 4 vCPUs (AMD EPYC).", "Our DFT code, r²SCAN single point, 4 runs (4 atoms): from 6 s (8×8×8 k-mesh, light settings) to 8 s (8×8×8 k-mesh, spin-polarised, light settings) on 4 vCPUs (AMD EPYC), summing to 29 s.", "Our DFT code, r²SCAN relaxation, 2 runs (4 atoms, 4 steps): 16 s (9×9×9 k-mesh) and 20 s (16×16×16 k-mesh) on 4 vCPUs (AMD EPYC).", "Our DFT code, r²SCAN single point with band energies, 3 runs (4 atoms, 9×9×9 k-mesh): from 7 s (bands at 5 k-points) to 18 s (bands at 413 k-points) on 4 vCPUs (AMD EPYC), summing to 36 s.", "Our DFT code, r²SCAN single point with density of states (4 atoms, 14×14×14 k-mesh): 12 s on 4 vCPUs (AMD EPYC).", "Our DFT code, r²SCAN+SOC single point with density of states (4 atoms, 14×14×14 k-mesh): 13 s on 16 vCPUs (AMD EPYC).", "Our DFT code, r²SCAN+SOC single point with band energies (4 atoms, 14×14×14 k-mesh, bands at 7 k-points): 29 s on 4 vCPUs (AMD EPYC).", "Together these used 14 vCPU-minutes."]}}